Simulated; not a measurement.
{"formula": "La2MoTe3O12", "space_group": "Pnma", "property": "orbital make-up of the electronic states", "method": {"name": "r²SCAN, with Löwdin's projections of the states", "program": "our DFT code", "known_error": "In our tests on 61 crystals, our DFT code and VASP agreed within 0.05 eV on a centre and 1 point on a share nine times in ten, but another choice of orbitals often changes a share by 10 to 60% of itself, and typically moves a centre by 0.1 eV, or by 0.3 for an early metal's d and 0.7 for a metal's p."}, "notes": ["Our DFT code projects the states on free atoms' orbitals, made orthogonal by Löwdin's method, and our own script averages over energy, so counts and shares are approximate.", "A shell's centre is the mean energy of the middle 80% of its filled states, over all its element's atoms, and its marks are the means around their 10% and 90% points. Its count includes its share of the bonds, so a formally empty shell has one too.", "What a shell has below the lowest energy that is counted, as in the 2s bands of N, O and F, is left out, so its count can be short.", "Energies are from the valence-band top, and states are counted down to −12 eV, or −17 for Te 5s. A shell may have gaps between its marks, so its centre is a mean and needn't be a level. Weight in a distant band can pull a mark far out, and the centre too.", "The shares of the highest filled and the lowest empty state are means over any states that are degenerate with them. Those within 0.3 eV can differ, since a flatter band nearby can outweigh that state.", "The rest of the states lies in shells that aren't named, such as most elements' outer s, or in no orbital, as between the atoms. Most metals' empty p shells aren't projected on, so their neighbours' counts and shares take in part of that weight.", "The d shell of La is wide enough to take in part of the neighbours' states, so its weight in the filled states can be too high.", "The f shell of La is empty in the free atom, so its count is mixed in from other states, and its weight in the filled states depends much on the projection.", "r²SCAN puts the empty f levels of La too low, so their share of the lowest empty states can be too high.", "These states are calculated without spin–orbit coupling, which would split Te 5p.", "The remaining notes are on the crystal's structure and ground state.", "In a wide-gap oxide of Ti, V, Nb, Ta, Mo or W, the gap in r²SCAN is typically 0 to 15% below the measured edge of absorption, by our tests."], "values": {"filled_shells": {"La 5d": {"electrons_per_atom": 1.1, "centre_eV": -2.81, "lower_mark_eV": -5.0, "upper_mark_eV": -1.1}, "La 4f": {"electrons_per_atom": 0.2, "centre_eV": -1.86, "lower_mark_eV": -4.2, "upper_mark_eV": -0.6}, "Mo 4d": {"electrons_per_atom": 3.4, "centre_eV": -3.86, "lower_mark_eV": -4.5, "upper_mark_eV": -3.0}, "Te 5s": {"electrons_per_atom": 1.4, "centre_eV": -7.87, "lower_mark_eV": -9.9, "upper_mark_eV": -0.9}, "Te 5p": {"electrons_per_atom": 1.9, "centre_eV": -3.77, "lower_mark_eV": -5.6, "upper_mark_eV": -1.0}, "O 2p": {"electrons_per_atom": 4.8, "centre_eV": -2.15, "lower_mark_eV": -4.6, "upper_mark_eV": -0.6}}, "shares_within_0.3_eV_of_the_valence_band_top_percent": {"O 2p": 71, "Te 5s": 12, "Te 5p": 12, "La 5d": 1, "Mo 4d": 1, "the rest": 3}, "shares_within_0.3_eV_of_the_conduction_band_bottom_percent": {"Mo 4d": 38, "O 2p": 28, "Te 5p": 17, "La 5d": 4, "La 4f": 3, "the rest": 9}, "shares_of_the_highest_filled_state_percent": {"O 2p": 72, "Te 5s": 12, "Te 5p": 10, "La 5d": 1, "Mo 4d": 1, "the rest": 3}, "shares_of_the_lowest_empty_state_percent": {"Mo 4d": 40, "O 2p": 27, "Te 5p": 18, "La 5d": 5, "La 4f": 2, "the rest": 8}}, "structure": {"cell": {"a": 7.378, "b": 11.71, "c": 13.64}, "sites": [["La", "8d", 0.0944, 0.084, 0.1303], ["Mo", "4c", 0.3566, 0.25, 0.5952], ["Te", "4c", 0.0345, 0.25, 0.3801], ["Te", "8d", 0.1563, 0.5446, 0.3785], ["O", "4c", 0.0126, 0.25, 0.2433], ["O", "4c", 0.1215, 0.25, 0.5834], ["O", "4c", 0.2886, 0.25, 0.0873], ["O", "4c", 0.4503, 0.25, 0.4737], ["O", "8d", 0.0246, 0.5684, 0.6003], ["O", "8d", 0.0719, 0.6274, 0.1609], ["O", "8d", 0.1764, -0.0024, 0.9725], ["O", "8d", 0.2271, 0.5406, 0.7813]], "relaxed_in": "r²SCAN", "starting_structure": "a measured one from the Crystallography Open Database"}, "ground_state": {"method": "r²SCAN", "program": "our DFT code", "energy_above_hull_meV_per_atom": 0, "magnetic_order": "none"}, "run_times": {"this_property": ["Our DFT code, r²SCAN single point with density of states (72 atoms, 36 k-points, 160-point k-mesh for the density of states): 7.6 min on 16 vCPUs (AMD EPYC)."]}}